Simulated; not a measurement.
{"formula": "YAu2", "space_group": "I4/mmm", "property": "phonon spectrum", "method": {"name": "harmonic phonons by finite displacements in r²SCAN", "program": "The DFT code for the forces and phonopy 4.13 for the interpolation, with our own scripts for the force constants and sums", "known_error": "In our tests on crystals that r²SCAN makes metals without moments, the entropy at 298 K was typically 2% from the measured one and at worst 13% too low (13 crystals), the highest optical frequency at Γ, without any longitudinal shift, typically 4% and at worst 14% (14), and the zone's boundary wasn't tested."}, "notes": ["The force constants are from frozen waves at 10 distinct wavevectors, on a superlattice that is at least 10 Å across.", "The electrons are smeared by 0.15 eV, which weakens any anomaly that comes from the Fermi surface.", "The sums over the modes are given whether or not the crystal survives to each temperature, and leave out anharmonicity, thermal expansion and the electrons' part.", "The k-points can move a metal's low modes far: in our tests a denser mesh raised one by half in one metal, and made a large imaginary one real in another.", "An instability that the Fermi surface causes between the calculated wavevectors could be missed, as could a weak one to a uniform strain.", "The Debye temperature is that of a Debye spectrum with the same mean frequency, and can lie far from the usual one, which rests on the sound waves.", "The dispersion's lines are in the reciprocal axes of the conventional cell, and run from Γ up to the wave that doubles the primitive cell. A point with * is interpolated, which is least sure for the lowest branches, and can make a real mode imaginary.", "Wavevectors q are in the reciprocal axes of the conventional cell.", "The values leave out spin–orbit coupling."], "values": {"has_imaginary_modes": false, "highest_frequency_cm-1": 192, "optical_frequencies_at_gamma_cm-1": [73, 73, 109, 138, 138, 166], "frequencies_at_zone_boundary_cm-1": {"q = (1/2, 1/2, 0)": [41, 62, 63, 65, 77, 103, 158, 172, 181], "q = (0, 0, 1)": [46, 46, 62, 62, 80, 102, 137, 137, 173], "q = (1/2, 0, 1/2)": [57, 60, 65, 70, 83, 87, 130, 169, 191]}, "dispersion_cm-1": {"(ζ, 0, 0)": {"ζ = 0": [0, 0, 0, 73, 73, 109, 138, 138, 166], "ζ = 1/4*": [34, 45, 59, 69, 72, 99, 134, 164, 168], "ζ = 1/2": [56, 61, 64, 69, 72, 99, 130, 165, 192], "ζ = 3/4*": [56, 59, 61, 62, 79, 100, 136, 168, 171], "ζ = 1": [46, 46, 62, 62, 80, 102, 137, 137, 173]}, "(ζ, ζ, 0)": {"ζ = 0": [0, 0, 0, 73, 73, 109, 138, 138, 166], "ζ = 1/8*": [21, 24, 52, 69, 76, 101, 144, 149, 164], "ζ = 1/4": [34, 43, 65, 70, 80, 101, 157, 161, 167], "ζ = 3/8*": [40, 56, 64, 66, 79, 104, 159, 168, 178], "ζ = 1/2": [41, 62, 63, 65, 77, 103, 158, 172, 181]}, "(0, 0, ζ)": {"ζ = 0": [0, 0, 0, 73, 73, 109, 138, 138, 166], "ζ = 1/4*": [14, 14, 37, 72, 72, 106, 138, 138, 170], "ζ = 1/2": [28, 28, 67, 69, 69, 99, 138, 138, 175], "ζ = 3/4*": [40, 40, 65, 65, 81, 97, 138, 138, 175], "ζ = 1": [46, 46, 62, 62, 80, 102, 137, 137, 173]}}, "density_of_states": {"bin_width_cm-1": 10, "percent_of_modes": [0, 0, 1, 2, 5, 12, 21, 13, 4, 8, 1, 0, 0, 4, 4, 4, 12, 6, 3, 0]}, "mean_frequency_cm-1": 99, "mean_frequency_by_element_cm-1": {"Y": 152, "Au": 73}, "debye_temperature_of_the_mean_frequency_K": 191, "widest_gap_cm-1": 21, "branch_groups": [{"branches": 6, "range_cm-1": [0, 109], "kinetic_energy_percent": {"Au": 95}}, {"branches": 3, "range_cm-1": [130, 192], "kinetic_energy_percent": {"Y": 90, "Au": 10}}], "zero_point_energy_meV_per_atom": 18.5, "vibrational_free_energy_meV_per_atom": {"50 K": 17, "100 K": 9, "200 K": -22, "298 K": -64, "600 K": -240, "1000 K": -532}, "vibrational_entropy_J_per_K_mol_atoms": {"50 K": 9.0, "100 K": 21.2, "200 K": 36.8, "298 K": 46.4, "600 K": 63.6, "1000 K": 76.3}, "isochoric_heat_capacity_J_per_K_mol_atoms": {"50 K": 13.9, "100 K": 20.7, "200 K": 23.7, "298 K": 24.4, "600 K": 24.8, "1000 K": 24.9}, "isochoric_specific_heat_at_298_K_J_per_g_K": 0.151, "mean_on_site_force_constant_N_per_m": {"Y": 127, "Au": 70}, "rms_displacement_along_one_axis_at_298_K_Å": {"Y": 0.08, "Au": 0.098}, "rms_displacement_along_one_axis_at_0_K_Å": {"Y": 0.038, "Au": 0.036}, "rms_displacement_by_axis_at_298_K_Å": {"Y": {"c": 0.08, "perpendicular to c": 0.08}, "Au": {"c": 0.084, "perpendicular to c": 0.105}}}, "structure": {"cell": {"a": 3.727, "c": 9.014}, "sites": [["Y", "2a", 0, 0, 0], ["Au", "4e", 0, 0, 0.3347]], "relaxed_in": "r²SCAN", "starting_structure": "a calculated one from the Materials Project"}, "ground_state": {"method": "r²SCAN", "program": "dft", "energy_above_hull_meV_per_atom": 0, "magnetic_order": "none"}, "notes_on_the_results": {"notes": ["The zone's boundary is listed only where a wave doubles the cell. The softest mode there has 94% of its kinetic energy on Au, and moves the atoms mostly perpendicular to c. Au moves furthest."]}, "run_times": {"this_property": ["r²SCAN single point (3 atoms, 2,304 k-points): 12 s on 4 vCPUs (AMD EPYC).", "r²SCAN single point, 25 runs: from 16 s (3 atoms, 2,304 k-points) to 63 s (12 atoms, 576 k-points) on 16 vCPUs (AMD EPYC), summing to 17 min.", "phonopy, phonon spectrum and thermal properties from given force constants (3 atoms): 2 s on 4 vCPUs (AMD EPYC).", "phonopy, phonon density of states from given force constants (3 atoms): 2 s on 4 vCPUs (AMD EPYC).", "phonopy, phonon dispersion from given force constants (3 atoms): 1 s on 4 vCPUs (AMD EPYC).", "Together these used 4.5 vCPU-hours."]}}